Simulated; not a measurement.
{"formula": "K2WO4", "space_group": "C2/m", "property": "relaxed structure and ground state", "method": {"name": "r²SCAN", "program": "dft", "spin_orbit_shift_from": {"band gap": "r²SCAN+SOC", "formation energy": "r²SCAN+SOC"}, "in_general": "The crystal is relaxed with density functional theory in a plane-wave PAW code, using r²SCAN, a meta-GGA functional, with spin. DFT starts from a learned potential's guess (PET-MAD or PET-OMat) where that lies near the starting structure, and from the starting structure too where the guess goes far. A few collinear magnetic orders are tried wherever a moment survives, and the relaxation keeps the starting symmetry unless such an order lowers it. All this is at 0 K, for perfectly ordered crystals, without zero-point energy, spin–orbit coupling, a Hubbard U or long-range dispersion forces."}, "values": {"volume_Å3_per_atom": 18.26, "density_g_per_cm3": 4.24, "formation_energy_eV_per_atom": -2.372, "cohesive_energy_eV_per_atom": 5.38, "band_gap_eV": 5.24, "least_direct_gap_eV": 5.43, "formation_energy_with_spin_orbit_eV_per_atom": -2.366, "band_gap_with_spin_orbit_eV": 5.24, "magnetic_order": "none"}, "structure": {"cell": {"a": 12.377, "b": 6.088, "c": 7.536, "beta": 115.78}, "sites": [["K", "4i", 0.0084, 0, 0.2337], ["K", "4i", 0.3448, 0, 0.2528], ["W", "4i", 0.3244, 0, 0.774], ["O", "4i", 0.1674, 0, 0.6158], ["O", "4i", 0.4125, 0, 0.6394], ["O", "8j", 0.1424, 0.2615, 0.0749]], "relaxed_in": "r²SCAN", "starting_structure": "a measured one from the Crystallography Open Database", "before_relaxation": {"space_group": "C2/m", "cell": {"a": 12.39, "b": 6.105, "c": 7.56, "beta": 115.96}, "sites": [["K", "4i", 0.01, 0, 0.235], ["K", "4i", 0.346, 0, 0.259], ["W", "4i", 0.3245, 0, 0.7725], ["O", "4i", 0.164, 0, 0.623], ["O", "4i", 0.416, 0, 0.649], ["O", "8j", 0.141, 0.261, 0.074]]}}, "measured": ["Measured at an unlisted temperature: a = 12.390 Å, b = 6.105 Å, c = 7.560 Å and β = 115.96° (Koster et al., Acta Crystallographica B 25, 1704, 1969; COD 2107025). The relaxed volume is 0.6% smaller. In the measured cell, the relaxed fractional coordinates put every atom within 0.09 Å of its measured place."], "notes_on_the_results": {"notes": ["Relaxed K₂WO₄: space group C2/m, 14 atoms in the primitive cell, 18.26 Å³ per atom, 4.24 g/cm³", "Neighbours: K1 has 8 O at 2.69 to 3.21 Å. K2 has 8 O at 2.66 to 3.22 Å. W has 4 O at 1.78 Å [WO₄ tetrahedron]. O1 has 1 W at 1.78 Å and 4 K (1 at 2.69, 1 at 2.86 and 2 at 3.22 Å). O2 has 1 W at 1.78 Å and 4 K (1 at 2.66, 1 at 2.75 and 2 at 3.21 Å). O3 has 1 W at 1.78 Å and 4 K (2 at 2.77, 1 at 2.91 and 1 at 2.93 Å). The shortest K–K distance is 3.44 Å and K–W 3.51 Å.", "Formation energy: −2.372 eV per atom, from bcc K (space group Im-3m), bcc W (space group Im-3m) and O₂ molecules.", "Cohesive energy: 5.38 eV per atom, from free atoms. The elements' own are K 0.85, W 7.97, O 2.84. The calculated values leave out spin–orbit coupling, which lowers the cohesive energy of this crystal by 0.06 eV per atom, to 5.32. That estimate combines the change in its formation energy with those in the elements' own cohesive energies.", "Magnetism: no moments survive from a start with parallel spins.", "Band gap (r²SCAN): 5.24 eV, indirect, from the zone-boundary point k = (1, 0, −0.5) to Γ. The least direct gap is 5.43 eV, at Γ. Here k is in the reciprocal axes of the conventional cell.", "Band gap in r²SCAN, with spin–orbit coupling: 5.24 eV, against 5.24 eV without it. With it the least direct gap is 5.43 eV.", "In r²SCAN the coupling raises the formation energy by 0.006 eV per atom, to −2.366."]}, "run_times": {"this_calculation": ["r²SCAN single point, 2 runs (14 atoms): 10 s (30 k-points) and 11 s (36 k-points, spin-polarised) on 4 vCPUs (AMD EPYC).", "r²SCAN single point (14 atoms, 180 k-points): 9 s on 16 vCPUs (AMD EPYC).", "r²SCAN relaxation (14 atoms, 36 k-points, 4 steps): 11 s on 4 vCPUs (AMD EPYC).", "r²SCAN single point with band energies (14 atoms, 36 k-points, bands at 89 k-points): 8 s on 16 vCPUs (AMD EPYC).", "r²SCAN single point with band energies (14 atoms, 36 k-points, bands at 10 k-points): 9 s on 4 vCPUs (AMD EPYC).", "r²SCAN+SOC single point with band energies (14 atoms, 30 k-points, bands at 12 k-points): 16 s on 16 vCPUs (AMD EPYC).", "Together these used 12 vCPU-minutes."]}}